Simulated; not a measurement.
{"formula": "Mg2Rh4Ga3", "space_group": "C2/m", "property": "Bader charges", "method": {"name": "r²SCAN, with Bader's analysis of the density", "program": "our DFT code", "known_error": "In our tests on over 100 crystals, our DFT code's and VASP's mean charges of an element differed by 0.01 e in the median, and by about 0.3 e at most, in perchlorates, where our DFT code's match a calculation with all the electrons."}, "notes": ["Sites are numbered by element in the order of the structure's list, and are given only where an element's atoms differ by 0.05 e or more.", "A Bader charge is not an oxidation state: in a salt it's usually smaller, and in an alloy it also counts how the atoms share the space.", "Our own script averages the atoms' charges, and gives any maximum of the density on a bond between two like atoms of a non-metal or metalloid to those atoms.", "Electrons between the atoms, as in an electride, count as an atom's unless the density has a maximum there."], "values": {"mean_charges_e": {"Mg": 1.6, "Rh": -1.06, "Ga": 0.34}, "charges_of_unlike_sites_e": {"Rh1": -1.11, "Rh2": -1.0, "Ga1": 0.41, "Ga2": 0.31}, "mean_basin_volumes_Å3": {"Mg": 5.2, "Rh": 20.2, "Ga": 13.7}}, "structure": {"cell": {"a": 7.539, "b": 4.318, "c": 8.22, "beta": 98.6}, "sites": [["Mg", "4i", 0.3737, 0, 0.2247], ["Rh", "4i", 0.0579, 0, 0.3257], ["Rh", "4i", 0.3158, 0, 0.8997], ["Ga", "2a", 0, 0, 0], ["Ga", "4i", 0.2601, 0, 0.596]], "relaxed_in": "r²SCAN", "starting_structure": "a calculated one from the Alexandria database"}, "ground_state": {"method": "r²SCAN", "program": "our DFT code", "energy_above_hull_meV_per_atom": 57, "magnetic_order": "none"}, "run_times": {"this_property": ["Our DFT code, r²SCAN single point with Bader charges (9 atoms, 720 k-points): 18 s on 16 vCPUs (AMD EPYC)."]}}